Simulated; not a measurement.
{"formula": "Rb6Sn5I6F10", "space_group": "C2/m", "property": "refractive index and optical absorption", "method": {"name": "r²SCAN+rVV10 by independent particles, moved to HSE06's gap, without excitons, local fields, phonons or spin–orbit coupling", "program": "dft", "known_error": "In our tests on 54 crystals with direct gaps over 1.2 eV, it missed the refractive index measured below the gap by 3% on average, while Abbe numbers were about a quarter too high, and absorption near the edge was often only half the measured."}, "notes": ["If p, d or f levels of I form a band edge, spin–orbit coupling mixes them, which can shrink the spread between polarisations.", "The onsets share the error of HSE06's gap. In our tests on 31 oxides and halides of Zn, Cd, Ga, In, Ge, Sn or Sb, HSE06's gap was nearly always narrower than the measured one, by 0.55 eV on average.", "Coordinates of k are in the reciprocal axes of the conventional cell.", "The remaining notes are on the crystal's structure and ground state.", "The gap of a halide in r²SCAN+rVV10 is typically 25 to 35% too narrow, by our tests.", "With spin–orbit coupling a gap in r²SCAN+rVV10 is usually too narrow, so it needn't be nearer the real one than the gap without."], "caution": "Some of these results are doubtful; see the notes after them.", "structure": {"cell": {"a": 20.319, "b": 6.372, "c": 12.493, "beta": 108.79}, "sites": [["Rb", "4i", 0.1089, 0, 0.5678], ["Rb", "4i", 0.2404, 0, 0.3624], ["Rb", "4i", 0.3921, 0, 0.1793], ["Sn", "2a", 0, 0, 0], ["Sn", "4i", 0.2592, 0, 0.8528], ["Sn", "4i", 0.3913, 0, 0.6596], ["I", "2b", 0, 0.5, 0], ["I", "2d", 0, 0.5, 0.5], ["I", "4i", 0.0116, 0, 0.2575], ["I", "4i", 0.1609, 0, 0.0422], ["F", "4i", 0.2958, 0, 0.7093], ["F", "8j", 0.1648, 0.2829, 0.4555], ["F", "8j", 0.1908, 0.2194, 0.757]], "relaxed_in": "r²SCAN+rVV10", "starting_structure": "a calculated one from the Materials Cloud three-dimensional crystals database, as copied in the data set Massive Atomic Diversity"}, "values": {"refractive_index_at_long_wavelengths": 2.04, "electronic_permittivity": 4.15, "refractive_index_at_589_nm": 2.58, "refractive_index_at_589_nm_by_polarisation": {"at 48° from c": 2.0, "at 29° from a": 2.21, "along b": 3.33}, "birefringence_at_long_wavelengths": 0.242, "birefringence_at_589_nm": 1.337, "abbe_number": null, "onset_of_direct_absorption_at_1_per_μm_eV": 2.15, "onset_above_band_gap_eV": 0.0, "onset_of_direct_absorption_at_10_per_μm_eV": 2.16, "direct_absorption_at_589_nm_per_μm": 0, "efficiency_of_an_ideal_solar_cell_0.5_μm_thick_by_direct_absorption_percent": 19.3}, "ground_state": {"method": "r²SCAN+rVV10", "program": "dft", "energy_above_hull_meV_per_atom": 0, "magnetic_order": "none"}, "notes_on_the_results": {"notes": ["Every transition is moved up by 0.34 eV, which makes the least direct gap 2.15 eV, as in HSE06. That is also its band gap.", "The transition across r²SCAN+rVV10's least direct gap, at the zone-boundary point k = (0.5, 0.5, 0), is allowed: its Kane energy 2|p|²/m is 3.51 eV, as a mean over polarisations.", "Some polarisation reaches 1 per μm at 2.15 eV, and at 3.30 eV all of them do, a spread of 1.15 eV. The first polarisation lies along b and the last nearly perpendicular to the ab plane, 90° apart.", "Up to 9 eV, the mean ε₂, smoothed by 0.1 eV, has peaks of 2.2 at 2.2 eV, 5.8 at 5.2 eV and 3.4 at 8.4 eV.", "The mean index doesn't rise from 656 nm to 486, where it is 2.25 and 2.02, so it has no Abbe number.", "Sunlight (AM1.5G) offers 11.5 mA/cm² above the band gap of 2.15 eV, of which a film 500 nm thick on a mirror, with no reflection at its front, absorbs 11.3. With only the radiative loss of a perfect absorber with that gap, a film's efficiency would be 19.3%.", "Spin–orbit coupling, which is left out, narrows the least direct gap by 0.12 eV, and may move the onsets by as much. The absorption at 589 nm could then be much stronger.", "The remaining notes are on the crystal's structure and ground state.", "The ground state's band edges weren't searched for again with spin–orbit coupling, so its gap with that may be too wide."]}, "run_times": {"this_property": ["HSE06 single point with band energies (27 atoms, 16 k-points, bands at 2 k-points): 39 s on 32 vCPUs (AMD EPYC).", "r²SCAN+rVV10 single point with independent-particle optics (27 atoms, 24 k-points, 12-point k-mesh for the optics, 283 bands, k·p interpolation between the k-points): 46 s on 16 vCPUs (AMD EPYC).", "r²SCAN+rVV10 single point with independent-particle optics (27 atoms, 24 k-points, 1 k-point for the optics, 50 empty bands): 38 s on 16 vCPUs (AMD EPYC).", "Together these used 43 vCPU-minutes."]}}